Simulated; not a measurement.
{"material": "amorphous Nb₇₆Hf₂₄ oxide", "family": "optical oxide films and glasses", "design": {"base": "Nb", "second": "Hf", "second_percent": 24, "third": null, "third_percent": 0, "fourth": null, "fourth_percent": 0}, "nominal_atomic_percent": {"Hf": 7.1, "Nb": 22.49, "O": 70.41}, "method": "One cell of this glass, which learned potentials quenched from the melt and DFT then relaxed. One cell's values scatter about the glass's. Springs kept the hot anions from pairing. So fast a quench leaves more disorder than a real glass has, and the composition may really crystallise or unmix. VASP then calculated the cells in r²SCAN+rVV10 at one k-point, without spin. A cell counts as relaxed if no force is over 0.15 eV/Å. A learned potential proposes how the ions follow a strain or a field, and directions in which it slides are pinned. That can leave one cell's modulus a fifth too high. The moduli are Voigt's averages, an upper bound. Neighbours are counted within 1.32 times the cation's usual distance to its three nearest anions, and their means are over the cations. The mean bond length averages each kind of bond's median. The formation energy is from the elements' crystals and molecules, whose runs had their own cutoff and k-meshes, with no correction. The electrons' responses are plain r²SCAN's. The spectrum is of independent electrons on a finer mesh, with the empty bands raised by HSE06's shift. Tauc's line is fitted where α is 30,000 to 200,000 per cm, and no gap is given where it ends well below the cells' lowest transitions. The index is at 633 nm, from ε∞ in a finite field, with that spectrum's dispersion.", "check_against_measurements": {"summary": "Against measurements on dense films and bulk glasses of oxides and oxynitrides, this method's mean error, and its root-mean-square error in a change, were: density 1% low and 5% (45 cases); Young's modulus 18% low and 21% (29 cases); index 1% high and 3% (34 cases); dielectric constant κ 3% low and 37% (76 cases); Tauc gap 13% low and 23% (31 cases, and 1 with no value). Over amorphous materials of all sorts, they were 1% high and 2% for 50 bond lengths, and 1% high and 13% for 53 coordination numbers. No formation energy or thermal conductivity was compared.", "properties": {"density": {"bar": "met", "least_change_taken_as_resolved": "12%"}, "Young's modulus": {"bar": "missed, with an error in a change of 21% (23% among films), against a bar of 11% and 64% for predicting no change", "least_change_taken_as_resolved": "26%"}, "refractive index": {"bar": "missed, with an error in a change of 4.1% among films, against a bar of 3.5% and 19% for predicting no change", "least_change_taken_as_resolved": "7%"}, "dielectric constant κ": {"bar": "missed, with an error in a change of 37% (45% among films), against a bar of 15% and 90% for predicting no change", "least_change_taken_as_resolved": "57%"}, "Tauc gap": {"bar": "missed, with an error in a change of 23%, against a bar of 9% and 39% for predicting no change", "least_change_taken_as_resolved": "26%"}, "mean bond length": {"bar": "missed, with an error in a change of 2.7% among films, against a bar of 2% and 22% for predicting no change", "least_change_taken_as_resolved": "4%"}, "mean coordination number": {"bar": "missed, with an error in a change of 13% (15% among films), against a bar of 10% and 69% for predicting no change", "least_change_taken_as_resolved": "17%"}}}, "atoms_in_the_cell": {"Hf": 7, "Nb": 22, "O": 69}, "density_g_per_cm3": 4.852, "youngs_modulus_gpa": 57.39, "mean_coordination": 5.379, "mean_bond_length_angstrom": 1.967, "formation_energy_ev_per_atom": -2.993, "static_dielectric_constant": 17.008, "refractive_index": 2.034, "tauc_gap_ev": 4.401, "bulk_modulus_gpa": 47.197, "shear_modulus_gpa": 22.118, "electronic_dielectric_constant": 3.951, "hse06_gap_between_levels_at_gamma_ev": 4.322, "failures": [], "structure_from_the_learned_potential": {"cubic_cell_side_angstrom": 11.451, "positions_angstrom": {"Hf": [[4.83, 2.669, 0.769], [0.51, 7.05, 7.688], [10.904, 6.03, 0.911], [5.699, 1.25, 8.716], [10.438, 8.924, 5.257], [0.021, 3.761, 9.65], [8.433, 2.359, 3.765]], "Nb": [[3.585, 7.4, 8.133], [6.858, 0.177, 0.443], [8.128, 6.774, 3.115], [5.386, 6.684, 5.404], [7.249, 10.875, 6.021], [2.928, 4.273, 7.07], [0.443, 9.288, 1.698], [6.4, 9.502, 9.246], [4.852, 3.275, 4.377], [6.374, 5.053, 8.537], [9.176, 0.842, 9.6], [5.638, 0.011, 3.459], [8.674, 3.475, 0.231], [11.444, 0.464, 7.11], [9.151, 10.442, 2.903], [10.102, 8.893, 10.253], [2.864, 10.822, 1.078], [3.212, 5.718, 0.03], [6.604, 5.859, 0.762], [11.226, 3.478, 6.089], [2.389, 1.08, 9.975], [8.775, 6.034, 6.541]], "O": [[0.256, 7.584, 5.805], [4.321, 3.424, 2.587], [4.315, 7.87, 6.339], [3.307, 1.326, 0.436], [1.281, 11.245, 1.831], [8.358, 5.695, 4.766], [10.568, 5.307, 6.606], [11.443, 10.254, 6.416], [4.075, 3.024, 6.197], [7.294, 10.628, 2.198], [7.258, 0.795, 4.341], [1.049, 2.233, 10.505], [6.312, 3.243, 8.675], [7.442, 0.184, 9.467], [9.624, 5.937, 2.439], [2.093, 8.397, 8.182], [9.531, 0.776, 3.08], [11.031, 2.878, 7.821], [4.517, 5.37, 7.817], [0.178, 5.628, 9.117], [1.509, 4.094, 5.708], [10.808, 8.428, 8.648], [9.823, 9.913, 1.298], [10.264, 11.005, 10.171], [4.684, 6.307, 1.034], [5.707, 1.324, 10.842], [11.046, 9.826, 3.533], [0.283, 9.236, 11.298], [9.497, 2.749, 9.909], [10.675, 4.15, 0.102], [7.441, 7.418, 1.345], [2.385, 9.018, 1.41], [8.271, 5.234, 8.254], [5.848, 10.214, 4.905], [2.579, 10.754, 10.614], [3.741, 3.999, 11.129], [0.368, 1.593, 5.702], [4.412, 5.204, 4.819], [9.136, 7.786, 6.538], [6.665, 0.927, 6.958], [2.307, 6.149, 7.178], [8.872, 3.194, 2.027], [8.237, 9.028, 9.856], [6.649, 3.635, 0.364], [5.127, 10.773, 8.747], [6.664, 6.162, 6.706], [9.714, 3.155, 5.014], [1.315, 0.49, 8.4], [8.937, 10.482, 5.243], [5.296, 8.037, 8.929], [4.416, 10.705, 2.228], [6.866, 5.271, 2.486], [8.422, 1.217, 0.146], [2.012, 3.689, 8.476], [9.635, 0.651, 7.749], [1.491, 5.667, 0.678], [8.906, 8.43, 3.696], [6.65, 3.295, 4.439], [7.189, 9.658, 7.428], [3.175, 6.635, 9.895], [6.169, 10.051, 11.154], [0.207, 7.528, 2.105], [3.784, 1.746, 8.976], [10.071, 7.25, 11.111], [8.422, 5.293, 0.043], [6.129, 5.761, 10.182], [6.072, 1.318, 1.87], [4.567, 1.312, 4.204], [6.311, 7.44, 4.075]]}}, "structure_relaxed_by_dft": {"cubic_cell_side_angstrom": 11.46, "positions_angstrom": {"Hf": [[4.827, 2.672, 0.771], [0.509, 7.051, 7.703], [10.899, 6.021, 0.907], [5.711, 1.272, 8.73], [10.447, 8.935, 5.261], [0.007, 3.749, 9.647], [8.449, 2.356, 3.764]], "Nb": [[3.584, 7.408, 8.145], [6.858, 0.182, 0.43], [8.137, 6.76, 3.127], [5.381, 6.669, 5.434], [7.267, 10.895, 6.026], [2.954, 4.279, 7.069], [0.45, 9.292, 1.695], [6.406, 9.524, 9.24], [4.864, 3.262, 4.383], [6.384, 5.079, 8.561], [9.179, 0.842, 9.595], [5.657, 11.442, 3.454], [8.677, 3.466, 0.223], [11.443, 0.483, 7.109], [9.149, 10.435, 2.894], [10.108, 8.906, 10.273], [2.86, 10.842, 1.065], [3.209, 5.72, 0.035], [6.615, 5.866, 0.77], [11.252, 3.495, 6.084], [2.382, 1.091, 9.965], [8.795, 6.045, 6.564]], "O": [[0.254, 7.593, 5.814], [4.342, 3.425, 2.591], [4.318, 7.875, 6.351], [3.315, 1.324, 0.435], [1.269, 11.26, 1.811], [8.389, 5.701, 4.789], [10.591, 5.311, 6.634], [11.442, 10.278, 6.414], [4.078, 3.002, 6.212], [7.285, 10.637, 2.196], [7.27, 0.79, 4.342], [1.057, 2.256, 10.522], [6.328, 3.263, 8.695], [7.439, 0.18, 9.48], [9.638, 5.925, 2.459], [2.082, 8.398, 8.203], [9.53, 0.766, 3.081], [11.045, 2.856, 7.815], [4.531, 5.392, 7.818], [0.183, 5.625, 9.13], [1.521, 4.107, 5.707], [10.805, 8.432, 8.664], [9.812, 9.909, 1.281], [10.284, 11.033, 10.18], [4.69, 6.307, 1.033], [5.712, 1.345, 10.846], [11.048, 9.824, 3.518], [0.29, 9.253, 11.302], [9.499, 2.752, 9.895], [10.664, 4.14, 0.088], [7.457, 7.424, 1.36], [2.383, 9.029, 1.402], [8.283, 5.279, 8.294], [5.877, 10.21, 4.91], [2.563, 10.773, 10.615], [3.738, 3.999, 11.139], [0.362, 1.602, 5.694], [4.398, 5.182, 4.862], [9.144, 7.802, 6.546], [6.682, 0.932, 6.972], [2.305, 6.154, 7.194], [8.864, 3.192, 2.022], [8.241, 9.078, 9.895], [6.657, 3.646, 0.366], [5.128, 10.791, 8.755], [6.681, 6.124, 6.709], [9.737, 3.168, 5.002], [1.304, 0.517, 8.409], [8.955, 10.495, 5.252], [5.313, 8.042, 8.924], [4.411, 10.723, 2.231], [6.892, 5.266, 2.5], [8.433, 1.226, 0.129], [2.023, 3.695, 8.467], [9.623, 0.646, 7.739], [1.479, 5.659, 0.673], [8.898, 8.445, 3.696], [6.668, 3.29, 4.438], [7.203, 9.674, 7.437], [3.18, 6.618, 9.899], [6.134, 10.086, 11.161], [0.183, 7.533, 2.09], [3.791, 1.754, 8.98], [10.078, 7.258, 11.113], [8.437, 5.306, 0.069], [6.14, 5.781, 10.214], [6.077, 1.313, 1.862], [4.613, 1.306, 4.214], [6.319, 7.41, 4.102]]}}, "run_times": ["melt and quench on the learned potential PET-MAD-S 1.6 (with VASP's single points, to correct its pressure), 6 runs (98 atoms): 4,657 to 8,881 s each on 4 vCPUs (AMD EPYC).", "r²SCAN+rVV10 relaxation in VASP, 6 runs (98 atoms): 535 to 3,553 s each on 16 vCPUs (AMD EPYC).", "r²SCAN response to a field in VASP, 4 runs (98 atoms): 2,822 to 4,030 s each on 16 vCPUs (AMD EPYC).", "r²SCAN response to a field in VASP (again, by damped steps, as the Born charges had missed their sum rule), 2 runs (98 atoms): 5,031 to 7,623 s each on 16 vCPUs (AMD EPYC).", "r²SCAN+rVV10 force constants in VASP, 4 runs (98 atoms): 770 to 1,089 s each on 16 vCPUs (AMD EPYC).", "r²SCAN+rVV10 elastic constants in VASP, 6 runs (98 atoms): 1,059 to 2,060 s each on 16 vCPUs (AMD EPYC).", "HSE06 levels in VASP, 4 runs (98 atoms): 276 to 355 s each on 16 vCPUs (AMD EPYC).", "r²SCAN optical spectrum in VASP, 4 runs (98 atoms): 828 to 1,085 s each on 16 vCPUs (AMD EPYC)."]}